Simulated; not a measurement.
{"formula": "Mn2V2O7", "space_group": "C2/m", "property": "electronic permittivity and Born charges", "method": {"name": "HSE06 perturbation theory, with the ions held, on the structure from r²SCAN+U (U = 1.7 eV on Mn and 1 eV on V), in its magnetic order", "program": "dft", "known_error": "In our tests of HSE06 on 15 magnetic insulators, beside four in which it gave no value or didn't finish, the electronic permittivity was typically 6% from the measured one, and no crystal's mean error was much over 10%, except in two compounds of Eu, whose values were 20 and 51% too high."}, "notes": ["The indices and the reflectance, at normal incidence, hold well below the gap and above the vibrations, and the polarisability is by Clausius and Mossotti's relation. A single permittivity is a mean over directions, and the single index and the reflectance follow from the mean electronic permittivity. The principal indices are listed lowest first, and the birefringence is their spread.", "Tensors have x along a and y in the plane of a and b, and a Born tensor is that of the atom at its site's listed position, with a row for each direction of the field. An element's sites are numbered in the structure's order.", "The structure's stability wasn't tested in HSE06.", "The remaining notes are on the crystal's structure and ground state.", "In our tests on oxides of divalent Mn or Ni, the gap in r²SCAN with a U was mostly too narrow, by up to 1.8 eV.", "r²SCAN+U can choose the wrong magnetic order, or give one to a crystal that really has none."], "caution": "Some of these results are doubtful; see the notes after them.", "structure": {"cell": {"a": 6.584, "b": 8.742, "c": 4.983, "beta": 102.82}, "sites": [["Mn", "4g", 0, 0.311, 0], ["V", "4i", 0.2394, 0, 0.4013], ["O", "2c", 0, 0, 0.5], ["O", "4i", 0.4134, 0, 0.7189], ["O", "8j", 0.2324, 0.1624, 0.21]], "relaxed_in": "r²SCAN+U (U = 1.7 eV on Mn and 1 eV on V)", "starting_structure": "a measured one from the Crystallography Open Database"}, "values": {"electronic_permittivity": 4.94, "refractive_index": 2.22, "principal_refractive_indices": [2.198, 2.207, 2.259], "birefringence": 0.061, "reflectance_below_the_gap": 0.144, "electronic_polarisability_Å3_per_formula_unit": 18.9, "electronic_permittivity_tensor": [[4.86, 0, -0.08], [0, 4.87, 0], [-0.08, 0, 5.08]], "born_charges_e": [{"site": "Mn", "mean": 2.69, "tensor": [[2.44, 0, 0.1], [0, 2.72, 0], [-0.05, 0, 2.92]]}, {"site": "V", "mean": 5.16, "tensor": [[6.52, 0, -0.33], [0, 4.33, 0], [-0.51, 0, 4.63]]}, {"site": "O1", "mean": -3.01, "tensor": [[-7.22, 0, 1.89], [0, -0.58, 0], [2.36, 0, -1.24]]}, {"site": "O2", "mean": -2.27, "tensor": [[-2.38, 0, -1.29], [0, -1.13, 0], [-0.96, 0, -3.29]]}, {"site": "O3", "mean": -2.04, "tensor": [[-1.49, -0.16, 0.29], [-0.13, -2.81, 1.5], [0.17, 1.54, -1.82]]}]}, "ground_state": {"method": "r²SCAN+U", "program": "dft", "energy_above_hull_meV_per_atom": 0, "magnetic_order": "ferromagnetic"}, "notes_on_the_results": {"notes": ["Where the gap without exact exchange is narrow or closed, as it is here, HSE06's electronic permittivity can be far off."]}, "run_times": {"this_property": ["HSE06 single point (11 atoms, 60 k-points, spin-polarised): 68 s on 16 vCPUs (AMD EPYC).", "HSE06 DFPT permittivity and Born charges with their ground state (11 atoms, 60 k-points, spin-polarised): 60 min on 16 vCPUs (Intel Xeon).", "Together these used 16 vCPU-hours."]}}